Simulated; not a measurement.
{"formula": "BaCuIn2", "space_group": "Cmcm", "property": "vacancy", "of": {"defect": "In vacancy", "charge": 0}, "method": {"name": "r²SCAN supercell, relaxed in a fixed cell", "program": "dft", "known_error": "In 25 pure metals the vacancy's energy was 0.3 eV from the measured one on average and up to 1.1 eV off; no alloy or metallic compound was checked, and of magnetic compounds only two oxides, whose O vacancies were 0.3 and 0.9 eV too high."}, "notes": ["It is in a supercell of 48 atoms that repeats every 12.0 Å.", "In the compound the chemical potential of In is at most its element's, and wherever it is lower, the vacancy costs less by as much."], "caution": "Some of these results are doubtful; see the notes after them.", "structure": {"cell": {"a": 4.4, "b": 12.627, "c": 7.842}, "sites": [["Ba", "4c", 0, 0.0416, 0.25], ["Cu", "4c", 0, 0.7655, 0.25], ["In", "8f", 0, 0.327, 0.0594]], "relaxed_in": "r²SCAN", "starting_structure": "a calculated one from the Alexandria database"}, "values": {"formation_energy_with_its_atom_put_in_its_element_eV": 1.47, "the_same_with_no_atom_moved_eV": 1.65, "element_as": "tetragonal In (space group I4/mmm)", "change_of_net_moment_muB": 0.0}, "ground_state": {"method": "r²SCAN", "program": "dft", "energy_above_hull_meV_per_atom": 91, "magnetic_order": "none"}, "notes_on_the_results": {"notes": ["The energy with no atom moved is rough, since it adds the gain by relaxing as found on the relaxation's coarser k-points.", "Relaxing moves the nearest atoms: 3 Cu by 0.12 Å outwards on average; 3 In by 0.15 Å inwards on average.", "The final run's finer k-points raised the vacancy's energy by 0.15 eV, which is included. A learned potential (PET-OMat) gave DFT its first guess, and found no other low minimum by pushing the atoms around this vacancy."]}, "run_times": {"this_property": ["The learned potential PET-OMat, relaxations of a supercell with a vacancy (47 atoms, 1 defect position): 26 s on 16 vCPUs (AMD EPYC).", "r²SCAN relaxation in a fixed cell, 2 runs (16 k-points, 4 steps): 33 s (48 atoms) and 35 s (47 atoms) on 16 vCPUs (AMD EPYC).", "r²SCAN single point, 5 runs: from 9 s (8 atoms, 750 k-points) to 4.0 min (47 atoms, 5×5×5 k-mesh) on 16 vCPUs, summing to 9.0 min.", "r²SCAN single point (8 atoms, 96 k-points): 11 s on 4 vCPUs (Intel Xeon).", "Together these used 2.8 vCPU-hours.", "Its runs, timed or not, include those on the perfect crystal, but not any shared ones behind its element's energy."]}}